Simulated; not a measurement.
{"formula": "C15H11CuN11", "space_group": "P-1", "property": "electric field gradients and quadrupole couplings", "method": {"name": "r²SCAN+rVV10", "program": "dft", "known_error": "In our tests on 74 crystals, none a known magnet or with a U, 83 quadrupole couplings lay typically 10% from the measured ones, but small ones can be far off, and in four salts with nearly degenerate d orbitals Fe's Mössbauer splittings were mostly 1.6 to 3 times too large."}, "notes": ["The gradients are for atoms at rest. Vzz is the tensor's principal value of largest size. A coupling is the size of eQVzz/h, for the isotope's tabulated quadrupole moment Q (Stone, IAEA, INDC(NDS)-0833, 2021). A site's number counts its element's sites in the structure's order.", "The gradients are those of the magnetic state, whose order, uneven filling of the orbitals or slight distortion can give a site a gradient or an asymmetry that the structure's symmetry forbids. Where it makes a site's atoms differ, the largest is given. An NQR line leaves out the hyperfine field of that order, which would split it.", "Our tests had no ²H, and no ¹⁴N in a molecule. Where water or a CH₃, NH₃ or NH₄ group turns, a measured coupling is an average, and can be far smaller.", "The remaining notes are on the crystal's structure and ground state.", "r²SCAN makes azides too stable beside N₂. So an azide can seem stable though the real one would release energy by giving off N₂.", "Without a U, the gap in r²SCAN+rVV10 of a compound with moments on an open d shell can be several times too narrow.", "r²SCAN+rVV10 can choose the wrong magnetic order, or give one to a crystal that really has none."], "caution": "Some of these results are doubtful; see the notes after them.", "structure": {"cell": {"a": 8.086, "b": 10.216, "c": 11.188, "alpha": 109.49, "beta": 99.9, "gamma": 108.95}, "sites": [["Cu", "2i", -0.0045, 0.3942, 0.1252], ["C", "2i", 0.0438, 0.0557, 0.2408], ["C", "2i", 0.0473, 0.1545, 0.1795], ["C", "2i", 0.0859, 0.9746, 0.6944], ["C", "2i", 0.1779, 0.1956, 0.1082], ["C", "2i", 0.1983, 0.81, 0.7568], ["C", "2i", 0.2102, 0.9073, 0.6939], ["C", "2i", 0.2593, 0.498, 0.4834], ["C", "2i", 0.2773, 0.3476, -0.0023], ["C", "2i", 0.2947, 0.7081, 0.2808], ["C", "2i", 0.2992, 0.1278, 0.0799], ["C", "2i", 0.3382, 0.6694, 0.3926], ["C", "2i", 0.3998, 0.2843, 0.9653], ["C", "2i", 0.4111, 0.596, 0.5968], ["C", "2i", 0.4122, 0.1742, 0.0086], ["C", "2i", 0.491, 0.7671, 0.5064], ["N", "2i", 0.0721, 0.779, 0.8178], ["N", "2i", 0.0952, 0.2876, 0.6475], ["N", "2i", 0.137, 0.4092, 0.7276], ["N", "2i", 0.1664, 0.6083, 0.1629], ["N", "2i", 0.1648, 0.6872, 0.0893], ["N", "2i", 0.1708, 0.305, 0.0688], ["N", "2i", 0.1869, 0.5358, 0.8109], ["N", "2i", 0.2231, 0.5346, 0.3816], ["N", "2i", 0.2876, 0.8283, 0.1596], ["N", "2i", 0.3717, 0.8449, 0.2804], ["N", "2i", 0.4735, 0.2697, 0.3917], ["H", "2i", 0.091, 0.0519, 0.647], ["H", "2i", 0.1421, 0.0047, 0.2382], ["H", "2i", 0.1665, 0.3886, 0.475], ["H", "2i", 0.2897, 0.7529, 0.7592], ["H", "2i", 0.2619, 0.4342, 0.9669], ["H", "2i", 0.3172, 0.932, 0.6481], ["H", "2i", 0.3036, 0.04, 0.1126], ["H", "2i", 0.4398, 0.5663, 0.6804], ["H", "2i", 0.4164, 0.1235, 0.4849], ["H", "2i", 0.4831, 0.3203, 0.9067], ["H", "2i", 0.5089, 0.1248, 0.9849]], "relaxed_in": "r²SCAN+rVV10", "starting_structure": "a measured one from the Crystallography Open Database"}, "values": {"sites": {"Cu": {"Vzz_1e21_V_per_m2": -12.9, "asymmetry": 0.74, "Vzz_axis": "at 89° to its shortest bond (to N)", "isotope": "63Cu", "quadrupole_coupling_size_MHz": 68.9, "highest_NQR_line_MHz": 37.5}, "C1": {"Vzz_1e21_V_per_m2": 3.18, "asymmetry": 0.21}, "C2": {"Vzz_1e21_V_per_m2": 2.27, "asymmetry": 0.99}, "C3": {"Vzz_1e21_V_per_m2": 4.13, "asymmetry": 0.08}, "C4": {"Vzz_1e21_V_per_m2": 2.35, "asymmetry": 0.97}, "C5": {"Vzz_1e21_V_per_m2": 3.12, "asymmetry": 0.9}, "C6": {"Vzz_1e21_V_per_m2": 3.3, "asymmetry": 0.09}, "C7": {"Vzz_1e21_V_per_m2": 3.23, "asymmetry": 0.6}, "C8": {"Vzz_1e21_V_per_m2": 2.97, "asymmetry": 0.95}, "C9": {"Vzz_1e21_V_per_m2": -1.55, "asymmetry": 0.58}, "C10": {"Vzz_1e21_V_per_m2": 3.23, "asymmetry": 0.26}, "C11": {"Vzz_1e21_V_per_m2": 2.4, "asymmetry": 0.57}, "C12": {"Vzz_1e21_V_per_m2": 3.06, "asymmetry": 0.09}, "C13": {"Vzz_1e21_V_per_m2": 2.95, "asymmetry": 0.56}, "C14": {"Vzz_1e21_V_per_m2": 3.91, "asymmetry": 0.02}, "C15": {"Vzz_1e21_V_per_m2": 3.06, "asymmetry": 0.55}, "N1": {"Vzz_1e21_V_per_m2": -6.06, "asymmetry": 0.08, "isotope": "14N", "quadrupole_coupling_size_MHz": 2.99, "highest_NQR_line_MHz": 2.31}, "N2": {"Vzz_1e21_V_per_m2": -2.87, "asymmetry": 0.09, "isotope": "14N", "quadrupole_coupling_size_MHz": 1.42, "highest_NQR_line_MHz": 1.09}, "N3": {"Vzz_1e21_V_per_m2": -1.08, "asymmetry": 0.41, "isotope": "14N", "quadrupole_coupling_size_MHz": 0.534, "highest_NQR_line_MHz": 0.455}, "N4": {"Vzz_1e21_V_per_m2": -5.62, "asymmetry": 0.94, "isotope": "14N", "quadrupole_coupling_size_MHz": 2.78, "highest_NQR_line_MHz": 2.74}, "N5": {"Vzz_1e21_V_per_m2": -7.52, "asymmetry": 0.77, "isotope": "14N", "quadrupole_coupling_size_MHz": 3.72, "highest_NQR_line_MHz": 3.5}, "N6": {"Vzz_1e21_V_per_m2": -6.01, "asymmetry": 0.07, "isotope": "14N", "quadrupole_coupling_size_MHz": 2.97, "highest_NQR_line_MHz": 2.28}, "N7": {"Vzz_1e21_V_per_m2": 5.88, "asymmetry": 0.45, "isotope": "14N", "quadrupole_coupling_size_MHz": 2.91, "highest_NQR_line_MHz": 2.5}, "N8": {"Vzz_1e21_V_per_m2": -10.2, "asymmetry": 0.4, "isotope": "14N", "quadrupole_coupling_size_MHz": 5.02, "highest_NQR_line_MHz": 4.27}, "N9": {"Vzz_1e21_V_per_m2": -8.99, "asymmetry": 0.49, "isotope": "14N", "quadrupole_coupling_size_MHz": 4.44, "highest_NQR_line_MHz": 3.87}, "N10": {"Vzz_1e21_V_per_m2": -8.86, "asymmetry": 0.31, "isotope": "14N", "quadrupole_coupling_size_MHz": 4.38, "highest_NQR_line_MHz": 3.62}, "N11": {"Vzz_1e21_V_per_m2": -10.8, "asymmetry": 0.48, "isotope": "14N", "quadrupole_coupling_size_MHz": 5.35, "highest_NQR_line_MHz": 4.65}, "H1": {"Vzz_1e21_V_per_m2": 2.75, "asymmetry": 0.04, "isotope": "2H", "quadrupole_coupling_size_MHz": 0.19, "highest_NQR_line_MHz": 0.145}, "H2": {"Vzz_1e21_V_per_m2": 2.82, "asymmetry": 0.07, "isotope": "2H", "quadrupole_coupling_size_MHz": 0.195, "highest_NQR_line_MHz": 0.15}, "H3": {"Vzz_1e21_V_per_m2": 2.71, "asymmetry": 0.07, "isotope": "2H", "quadrupole_coupling_size_MHz": 0.187, "highest_NQR_line_MHz": 0.144}, "H4": {"Vzz_1e21_V_per_m2": 2.8, "asymmetry": 0.06, "isotope": "2H", "quadrupole_coupling_size_MHz": 0.194, "highest_NQR_line_MHz": 0.148}, "H5": {"Vzz_1e21_V_per_m2": 2.67, "asymmetry": 0.07, "isotope": "2H", "quadrupole_coupling_size_MHz": 0.185, "highest_NQR_line_MHz": 0.142}, "H6": {"Vzz_1e21_V_per_m2": 2.82, "asymmetry": 0.07, "isotope": "2H", "quadrupole_coupling_size_MHz": 0.195, "highest_NQR_line_MHz": 0.15}, "H7": {"Vzz_1e21_V_per_m2": 2.68, "asymmetry": 0.08, "isotope": "2H", "quadrupole_coupling_size_MHz": 0.185, "highest_NQR_line_MHz": 0.143}, "H8": {"Vzz_1e21_V_per_m2": 2.79, "asymmetry": 0.08, "isotope": "2H", "quadrupole_coupling_size_MHz": 0.193, "highest_NQR_line_MHz": 0.148}, "H9": {"Vzz_1e21_V_per_m2": 2.78, "asymmetry": 0.07, "isotope": "2H", "quadrupole_coupling_size_MHz": 0.192, "highest_NQR_line_MHz": 0.147}, "H10": {"Vzz_1e21_V_per_m2": 2.91, "asymmetry": 0.06, "isotope": "2H", "quadrupole_coupling_size_MHz": 0.201, "highest_NQR_line_MHz": 0.154}, "H11": {"Vzz_1e21_V_per_m2": 2.82, "asymmetry": 0.04, "isotope": "2H", "quadrupole_coupling_size_MHz": 0.195, "highest_NQR_line_MHz": 0.148}}}, "ground_state": {"method": "r²SCAN+rVV10", "program": "dft", "energy_above_hull_meV_per_atom": 294, "magnetic_order": "ferromagnetic", "kind_of_order_is_decided_in_this_method": false}, "notes_on_the_results": {"notes": ["By Löwdin's projections, Cu's d orbitals hold 9.33 electrons, and dxy + dx²−y² − (dxz + dyz)/2 − dz² is −0.52, with z along the axis of Vzz. These counts move charge from anions to cations, so they compare only between sites with like neighbours, and to about 0.03 electron. A positive imbalance makes Vzz more positive, but uneven p orbitals, which aren't counted, often outweigh it.", "Where the asymmetry is near 1, Vzz's sign and axis say little.", "The remaining notes are on the crystal's structure and ground state.", "The magnetic order is undecided, since the lowest states are too close to rank with confidence."]}, "run_times": {"this_property": ["r²SCAN+rVV10 single point with electric field gradients (76 atoms, 60 k-points, spin-polarised): 3.9 min on 16 vCPUs (Intel Xeon).", "r²SCAN+rVV10 single point (76 atoms, 60 k-points, spin-polarised): 3.5 min on 16 vCPUs (Intel Xeon).", "Together these used 2.0 vCPU-hours."]}}